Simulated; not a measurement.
{"formula": "ThTeS", "space_group": "Pnma", "property": "spin–orbit splittings at the band edges", "method": {"name": "r²SCAN with spin–orbit coupling", "program": "dft", "known_error": "In our tests on 11 semiconductors with no atom heavier than tellurium, r²SCAN's split-off energies were typically 5% under the measured ones (in Carrier and Wei, arXiv:cond-mat/0403409), while its gaps are usually too narrow, and its spin splittings have had only one test against measurement (Sakano et al., arXiv:1205.3005)."}, "notes": ["The bands, and so the gap, were made self-consistent with spin–orbit coupling, with no atom moved.", "The crystal has an inversion, which with time reversal keeps every level twofold, so no band's spins are split.", "Coordinates of k are in the reciprocal axes of the conventional cell.", "The remaining notes are on the crystal's structure and ground state.", "The ground state's two gaps alone don't show whether spin–orbit coupling has inverted the bands.", "With spin–orbit coupling a gap in r²SCAN+rVV10 is usually too narrow, unless the bands are inverted, so it needn't be nearer the real one than the gap without."], "caution": "Some of these results are doubtful; see the notes after them.", "structure": {"cell": {"a": 7.849, "b": 4.475, "c": 8.983}, "sites": [["Th", "4c", 0.2129, 0.25, 0.1222], ["Te", "4c", 0.4715, 0.25, 0.8367], ["S", "4c", 0.3545, 0.25, 0.4317]], "relaxed_in": "r²SCAN+rVV10", "starting_structure": "a guess, made by putting other elements into another crystal's structure, and relaxing or resizing it with learned potentials"}, "values": {"r²SCAN_gap_without_the_coupling_eV": 0.45, "r²SCAN_gap_with_the_coupling_eV": 0.28, "valence_top_at": "Γ", "conduction_bottom_at": "near k = (0.06, 0, 0)", "valence_spin_splitting_meV": 0, "valence_spin_splitting_coefficient_α_eV_Å": 0, "conduction_spin_splitting_meV": 0, "conduction_spin_splitting_coefficient_α_eV_Å": 0}, "ground_state": {"method": "r²SCAN+rVV10", "program": "dft", "energy_above_hull_meV_per_atom": 0, "magnetic_order": "none"}, "notes_on_the_results": {"notes": ["In so narrow a gap the coupling may have inverted the bands, which this calculation doesn't check.", "Without the coupling, the valence edge at Γ has three levels within 266 meV. With it, the second pair of levels there lies 205 meV lower than the first, and the third 1.08 eV lower. The closest fit to one threefold level has a split-off energy of 962 meV. That doesn't count as a value, since the coupling may have carried them past the other edge.", "Without the coupling, the conduction edge isn't a threefold level that lies clear of the other bands, so it gets no split-off energy.", "The remaining notes are on the crystal's structure and ground state.", "In r²SCAN+rVV10, a gap as narrow as this crystal's is often half the real one, or less."]}, "run_times": {"this_property": ["r²SCAN single point, 2 runs (12 atoms): 19 s (45 k-points) and 44 s (144 k-points) on 4 vCPUs (Intel Xeon).", "r²SCAN single point with band energies (12 atoms, 72 k-points, bands at 102 k-points): 17 s on 16 vCPUs (Intel Xeon).", "r²SCAN single point with band energies (12 atoms, 72 k-points, bands at 4 k-points): 41 s on 4 vCPUs (Intel Xeon).", "r²SCAN+SOC single point with band energies (12 atoms, 54 k-points, with a search for the band edges over many further k-points): 22 s on 16 vCPUs (Intel Xeon).", "Together these used 17 vCPU-minutes."]}}